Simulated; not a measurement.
{"formula": "Al4GeO8", "space_group": "C2/m", "property": "elastic stiffness", "method": {"name": "r²SCAN, from the stresses under strains of about 1% with the atoms relaxed, at 0 K", "program": "dft", "known_error": "In our tests of r²SCAN on semiconductors and insulators without moments, the bulk modulus was typically 6% from the measured one (167 crystals), and the shear modulus 4%, mostly too high (57)."}, "notes": ["The constants are the independent ones, in Voigt's notation, with x along a and y in the plane of a and b.", "The first three moduli are a polycrystal's, as Hill's means of Reuss's and Voigt's bounds, and they give the sound speeds and the Debye temperature. The hydrostatic bulk modulus is a single crystal's, in the limit of zero pressure. The minimum conductivity is Cahill's estimate of what vibrations alone would carry in the same solid fully disordered, at high temperature, and isn't the crystal's.", "An elastically stable crystal can still have unstable vibrations.", "The remaining notes are on the crystal's structure and ground state.", "The gap in r²SCAN is typically 20 to 30% too narrow, by our tests."], "values": {"bulk_modulus_GPa": 193, "shear_modulus_GPa": 109, "young_modulus_GPa": 276, "poisson_ratio": 0.26, "elastically_stable": true, "elastic_constants_GPa": {"C11": 244, "C12": 134, "C13": 129, "C22": 446, "C23": 102, "C33": 387, "C44": 102, "C55": 97.4, "C66": 134, "C15": -28.1, "C25": -14.2, "C35": -23.1, "C46": -6.3}, "density_g_per_cm3": 3.99, "hydrostatic_bulk_modulus_GPa": 185, "bulk_modulus_bounds_GPa": [185, 201], "shear_modulus_bounds_GPa": [105, 114], "universal_anisotropy_index": 0.52, "bulk_over_shear_modulus": 1.76, "young_moduli_along_x_y_z_GPa": [174, 370, 316], "linear_compressibilities_along_x_y_z_per_TPa": [2.91, 1.08, 1.41], "longitudinal_sound_speed_km_per_s": 9.22, "transverse_sound_speed_km_per_s": 5.24, "mean_sound_speed_km_per_s": 5.82, "debye_temperature_K": 808, "minimum_lattice_thermal_conductivity_W_per_m_K": 2.4}, "measured": ["Measured on Al4GeO8 (phase not stated): density 3.63 g/cm³."], "structure": {"cell": {"a": 11.729, "b": 2.911, "c": 9.144, "beta": 124.61}, "sites": [["Al", "4i", 0.2395, 0, 0.6357], ["Al", "4i", 0.4622, 0, 0.2855], ["Ge", "2a", 0, 0, 0], ["O", "4i", 0.1073, 0, 0.6901], ["O", "4i", 0.165, 0, 0.2206], ["O", "4i", 0.3558, 0, 0.5402], ["O", "4i", 0.4385, 0, 0.0771]], "relaxed_in": "r²SCAN", "starting_structure": "a calculated one, made by putting other elements into a structure from the Materials Project or the Crystallography Open Database and relaxing it with the learned potential PET-OMat"}, "ground_state": {"method": "r²SCAN", "program": "dft", "energy_above_hull_meV_per_atom": 15, "magnetic_order": "none"}, "run_times": {"this_property": ["r²SCAN relaxation in a fixed cell for the elastic constants, 9 runs (13 atoms, 144 k-points): from 5 s (3 steps) to 41 s (8 steps) on 16 vCPUs, summing to 2.2 min."]}}